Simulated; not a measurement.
{"formula": "Rb2SiOSe2", "space_group": "C2/m", "property": "effective masses", "method": {"name": "r²SCAN+rVV10 without spin–orbit coupling or phonons, as the bare bands' conductivity masses, averaged over each edge's carriers at 300 K", "program": "The DFT code and BoltzTraP2 26.3.1", "known_error": "We have no test on bands as narrow as its holes', whose masses depend strongly on the functional, and whose real carriers often hop as small polarons, while in our tests the electrons' masses of 12 semiconductors were 8% off HSE06's."}, "notes": ["A carrier's mass is the harmonic mean over directions.", "The distance to the next band is the least at one k-point, among the states within 0.1 eV of the edge.", "Coordinates of k are in the reciprocal axes of the conventional cell.", "The remaining notes are on the crystal's structure and ground state.", "The gap in r²SCAN+rVV10 is typically 20 to 30% too narrow, by our tests."], "values": {"electron_mass_mₑ": 0.35, "electron_masses_by_direction_mₑ": {"at 14° from a": 0.28, "at 14° from the normal to the ab plane": 0.35, "along b": 0.49}, "electron_density_of_states_mass_mₑ": 0.36, "effective_density_of_conduction_states_at_300_K_per_cm3": 5.3e+18, "conduction_bottom_at": "Γ", "distance_to_the_next_conduction_band_eV": 1.21, "hole_mass_mₑ": 4.0, "hole_masses_by_direction_mₑ": {"at 6° from a": 2.7, "at 6° from the normal to the ab plane": 5.0, "along b": 5.3}, "hole_density_of_states_mass_mₑ": 5.5, "effective_density_of_valence_states_at_300_K_per_cm3": 3.3e+20, "valence_top_at": "zone-boundary point k = (1, 0, −0.5)", "distance_to_the_next_valence_band_eV": 0.01}, "structure": {"cell": {"a": 13.931, "b": 6.802, "c": 9.765, "beta": 130.28}, "sites": [["Rb", "4i", 0.0701, 0, 0.324], ["Rb", "4i", 0.2949, 0, 0.1935], ["Si", "4i", 0.401, 0, 0.8458], ["O", "4g", 0, 0.3245, 0], ["Se", "4i", 0.2145, 0, 0.776], ["Se", "4i", 0.3953, 0, 0.6141]], "relaxed_in": "r²SCAN+rVV10", "starting_structure": "a calculated one, made by putting other elements into a structure from the Materials Project or the Crystallography Open Database and relaxing it with the learned potential PET-OMat"}, "ground_state": {"method": "r²SCAN+rVV10", "program": "dft", "energy_above_hull_meV_per_atom": 76, "magnetic_order": "none"}, "run_times": {"this_property": ["r²SCAN+rVV10 single point with band energies, 6 runs (12 atoms, 36 k-points): from 7 s (bands at 46 k-points) to 19 s (bands at 320 k-points) on 16 vCPUs (Intel Xeon), summing to 83 s.", "BoltzTraP2, band interpolation and Boltzmann transport (12 atoms, 6 bands, 675 irreducible k-points): 21 s on 4 vCPUs (Intel Xeon).", "Together these used 24 vCPU-minutes."]}}